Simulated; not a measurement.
{"formula": "Na2Ca3CeSe6", "space_group": "C2/m", "property": "orbital make-up of the electronic states", "method": {"name": "r²SCAN+rVV10, with Löwdin's projections of the states", "program": "our DFT code", "known_error": "In our tests on 61 crystals, our DFT code and VASP agreed within 0.05 eV on a centre and 1 point on a share nine times in ten, but another choice of orbitals often changes a share by 10 to 60% of itself, and typically moves a centre by 0.1 eV, or by 0.3 for an early metal's d and 0.7 for a metal's p."}, "notes": ["Our DFT code projects the states on free atoms' orbitals, made orthogonal by Löwdin's method, and our own script averages over energy, so counts and shares are approximate.", "A shell's centre is the mean energy of the middle 80% of its filled states, over all its element's atoms, and its marks are the means around their 10% and 90% points. Its count includes its share of the bonds, so a formally empty shell has one too.", "Energies are from the valence-band top, and states are counted down to −12 eV, or −17 for Ce 5d and Se 4p. A shell may have gaps between its marks, so its centre is a mean and needn't be a level. Weight in a distant band can pull a mark far out, and the centre too.", "The shares of the highest filled and the lowest empty state are means over any states that are degenerate with them. Those within 0.3 eV can differ, since a flatter band nearby can outweigh that state.", "The rest of the states lies in shells that aren't named, such as most elements' outer s, or in no orbital, as between the atoms. Most metals' empty p shells aren't projected on, so their neighbours' counts and shares take in part of that weight.", "The empty d shell of Ca is projected on for the shares, and not for the counts.", "The d shells of Ca and Ce are wide enough to take in part of the neighbours' states, so their weight in the filled states can be too high.", "These states are calculated without spin–orbit coupling, which would split Ce 4f and Se 4p.", "The remaining notes are on the crystal's structure and ground state.", "r²SCAN leaves the 4f electron of trivalent Ce at the Fermi level, which can make an insulator a metal. A partly filled 4f shell has several states in r²SCAN, and a calculation can end in one that is up to 0.1 eV per atom above the lowest."], "caution": "The crystal's structure or ground state is in some doubt; see the notes after the results.", "values": {"filled_shells": {"Ce 5d": {"electrons_per_atom": 2.1, "centre_eV": null, "lower_mark_eV": null, "upper_mark_eV": -1.0}, "Ce 4f": {"electrons_per_atom": 1.0, "centre_eV": -0.62, "lower_mark_eV": -1.3, "upper_mark_eV": -0.2}, "Se 4p": {"electrons_per_atom": 5.1, "centre_eV": -1.24, "lower_mark_eV": -2.4, "upper_mark_eV": -0.4}}, "shares_within_0.3_eV_of_the_valence_band_top_percent": {"Se 4p": 85, "Ce 4f": 9, "Ca 3d": 4, "Ce 5d": 1, "the rest": 1}, "shares_within_0.3_eV_of_the_conduction_band_bottom_percent": {"Ce 4f": 95, "Se 4p": 3, "Ca 3d": 1, "the rest": 1}, "shares_of_the_highest_filled_state_percent": {"Se 4p": 74, "Ce 4f": 25, "the rest": 1}, "shares_of_the_lowest_empty_state_percent": {"Ce 4f": 100}}, "structure": {"cell": {"a": 7.241, "b": 12.525, "c": 7.197, "beta": 109.54}, "sites": [["Na", "4g", 0, 0.166, 0], ["Ca", "2c", 0, 0, 0.5], ["Ca", "4h", 0, 0.3302, 0.5], ["Ce", "2b", 0, 0.5, 0], ["Se", "4i", 0.2636, 0, 0.2473], ["Se", "8j", 0.244, 0.3395, 0.2505]], "relaxed_in": "r²SCAN+rVV10", "starting_structure": "a calculated one from the Alexandria database"}, "ground_state": {"method": "r²SCAN+rVV10", "program": "our DFT code", "energy_above_hull_meV_per_atom": 11, "magnetic_order": "none"}, "notes_on_the_results": {"notes": ["Part of Ce 5d lies far down, among the s bands, which pull its lower mark down to −11.1 eV, and can pull its centre too, which comes out at −2.73 eV, so neither is given as a value.", "The remaining notes are on the crystal's structure and ground state.", "At its size, the gap in r²SCAN+rVV10 is typically 20 to 40% too narrow, by our tests, and can be under half the real one.", "Its Ce comes out tetravalent, with no moment, which is doubtful in a compound without N, O, F or Cl: in our tests Ce was trivalent in all 30 such compounds that had a gap and a measured structure, though most of their formulas ask for that. So the real crystal, if it exists, may have moments on Ce, and then a narrower gap or none, whatever the method's usual error."]}, "run_times": {"this_property": ["Our DFT code, r²SCAN+rVV10 single point with density of states, 2 runs (12 atoms, 100 k-points, 800-point k-mesh for the density of states): 63 to 84 s each on 16 vCPUs (Intel Xeon).", "Of these, the runs added for the analysis of the shells (methods run: r²SCAN+rVV10) used 22 vCPU-minutes.", "Of these, the runs added for the analysis of the band edges (methods run: r²SCAN+rVV10) used 17 vCPU-minutes.", "A calculation may also rest on runs that weren't added for it."]}}